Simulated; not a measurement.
{"layers_of": "NH2", "formula": "H2N", "series": "Only the coverage changes.", "face": "NiSi(111)", "about": "Part of a network of reactions for the thermal atomic layer deposition of NiSi on itself. The slab was cut from the crystal at rev-vdW-DF2's lattice (a = 5.156, b = 3.364, c = 5.600 Å), and is 8.2 Å thick, with its lowest 57% of atoms held and Ni and Si outermost. In rev-vdW-DF2 it had the lowest surface energy, by only 1 to 3%, of 39 endings of 9 low-index faces that aren't polar, each in its smallest cell, at chemical potentials midway between those of the film's equilibria with its two neighbouring solids. In rev-vdW-DF2's tests of this slab with Cl, CO and an adatom, a finer k-mesh than the energies' moved an energy of adsorption by up to 0.01 eV (0.8%), a wider cell (where the site was the same) by 0.009 eV (0.7%), and more held layers by 0.03 eV (2.3%), where the percentages are of those energies' mean size.", "method": "Plane-wave PAW DFT in our DFT code. rev-vdW-DF2 made the structures and vibrations, from starts that learned potentials proposed, and r²SCAN+rVV10, optB88-vdW and RPBE are single points on those structures. optB88-vdW is close kin to rev-vdW-DF2, so their agreement shows little. RPBE has no dispersion, so it binds large fragments too weakly, to the slab and to each other. A star marks what is adsorbed. Energies are electronic, with no zero-point energy unless they say so. PET-MAD ran with D3 dispersion. The slab is Ni42Si48, with its lowest 51 atoms held, in a cell of 1.16 nm² by 25 Å, with a dipole correction. Its k-mesh is 2×2 shifted for structures and 3×3 shifted for energies, which are extrapolated from a Gaussian smearing of 0.2 eV. Each energy had a search for lower electronic states. rev-vdW-DF2's also tested for a magnet, and the other methods have spin only where it found one. Each layer is the lowest that was found with every copy whole and touching the slab, and with no atom of the slab over about 1.8 Å from its site. It has to repeat with the cell, so an order that doesn't fit is missed. Copies may not come within bonding distance, of about 1.25 single bonds, except by metal, Si or B atoms, or as bare P. Nothing here tests a layer against breaking up, or against a compound of the film.", "known_errors": ["Against 9 binding energies of H, O and small molecules on Ru, Rh and Ir, derived from measurements, the mean absolute error was 0.33 eV (29% of the mean size) in rev-vdW-DF2, 0.49 (43%) in r²SCAN+rVV10, 0.33 (29%) in optB88-vdW and 0.29 (25%) in RPBE. In rev-vdW-DF2, all of them were too strong. RPBE's error is mostly that of NH₃ and two alkanes, which it binds too weakly or not at all. In rev-vdW-DF2, 7 differences between them of over 0.2 eV (0.61 on average) were 25% off, and 100% had the right sign. So rev-vdW-DF2 missed our pass mark (0.2 eV and 25%, with differences under 50% off and 85% right in sign). Trends between faces are barely tested. No measured case had a halogen, a precursor or a large ligand, or was on Mo or a compound.", "Against the 7 densest layers seen in vacuum on Ru and Rh, the mean absolute error was 0.10 of a layer (17% of the mean size) in rev-vdW-DF2, 0.14 (23%) in r²SCAN+rVV10, 0.10 (17%) in optB88-vdW and 0.08 (14%) in RPBE. Ours end where one more molecule binds by under 30 kT, partly at assumed temperatures, and Cl's and Br's were 56% and 31% too dense in rev-vdW-DF2, though slow sticking may limit the measured ones. Against 2 measured falls of binding with coverage on Ru, the mean absolute error was 0.18 eV (41% of the mean size) in rev-vdW-DF2, 0.15 (34%) in r²SCAN+rVV10, 0.18 (40%) in optB88-vdW and 0.07 (16%) in RPBE. So rev-vdW-DF2 met our pass mark (20% in the layers, and 0.2 eV and 50% in the falls). No measured case was of a large ligand, or on Mo or a compound.", "For 42 random fragments and faces, a search twice as long from another seed differed by 0.010 eV a copy on average over 216 counts (4% of their mean change with coverage), and 0.24 at worst, where no atom of the slab had moved by over 0.8 Å. Where one had, it was 0.037 eV a copy on average over 69 counts (11% of their mean change with coverage), and 0.23 at worst.", "In 54 random cases with no spin in the narrower cells, VASP's r²SCAN+rVV10 gave the changes in a copy's mean energy with coverage within 0.011 eV of this program's on average (2.4% of their mean size), and 0.05 eV at worst."], "search": "At each count the learned potential PET-MAD began 80 to 112 relaxations, of ordered and random arrangements and of changes to the lowest. Another learned potential also ranked the lowest, with short anneals. DFT relaxed up to 5 of each count, and a lower one may exist.", "reaction": "NH3(g) → NH2* + 0.5 H2(g)", "how_to_read": "A further copy's energy is the mean for those added since the row before. Structures have z from the clean slab's highest atom. Distances between copies leave out H. Only the last listed copy vibrates, with everything else still, and it needn't be a typical one.", "clean_face_in_rev-vdW-DF2": {"sides_Å": [[12.21, 0.0], [-3.64, 9.48]], "repeats_of_its_smallest_cell": 3, "work_function_eV": 4.92, "highest_atoms_Å": "Ni -0.80 9.46 -1.69; Ni 4.48 6.30 -1.69; Ni 9.76 3.14 -1.69; Ni 3.29 2.61 -1.37; Ni 4.93 8.94 -1.37; Ni -2.00 5.78 -1.37; Si 1.27 3.45 -0.60; Si 6.56 0.29 -0.60; Si 8.20 6.61 -0.60; Ni 5.72 2.53 -0.51; Ni 7.36 8.85 -0.51; Ni 0.44 5.69 -0.52; Si 0.93 0.04 -0.30; Si 2.57 6.36 -0.30; Si 7.86 3.20 -0.30; Si 4.21 4.40 -0.20; Si 9.50 1.24 -0.20; Si -1.07 7.57 -0.20; Ni 1.14 8.19 -0.25; Ni 6.43 5.03 -0.25; Ni -0.50 1.86 -0.25; Si 4.20 0.91 0.00; Si 5.84 7.23 0.00; Si -1.08 4.07 0.00"}, "layers": [{"copies": 1, "per_nm²": 0.9, "each_further_copy_eV": {"rev-vdW-DF2": -1.04, "r²SCAN+rVV10": -1.2, "optB88-vdW": -1.08, "RPBE": -0.68, "range": "0.52 eV, 52% of their mean size (0.16 eV without RPBE)", "signs": "agree"}, "in_rev-vdW-DF2": {"copies_by_their_bonds": {"N to 1 Si": 1}, "bonds_to_the_slab_Å": {"N–Si": "1.72"}, "mean_bader_charge_e": -0.72, "work_function_eV": 4.53, "largest_move_of_a_slab_atom_Å": 0.12, "the_last_copy's_wavenumbers_cm-1": "100 148 172 221 654 733 1500 3442 3549", "structure_Å": "N 5.41 7.25 1.73; H 6.03 7.64 2.44; H 4.70 6.63 2.11"}}, {"copies": 4, "per_nm²": 3.5, "each_further_copy_eV": {"rev-vdW-DF2": -1.0, "r²SCAN+rVV10": -1.15, "optB88-vdW": -1.03, "RPBE": -0.58, "range": "0.57 eV, 61% of their mean size (0.15 eV without RPBE)", "signs": "agree"}, "mean_of_all_copies_eV": {"rev-vdW-DF2": -1.01, "r²SCAN+rVV10": -1.17, "optB88-vdW": -1.04, "RPBE": -0.6}, "in_rev-vdW-DF2": {"copies_by_their_bonds": {"N to 1 Si": 3, "N to 2 Si": 1}, "bonds_to_the_slab_Å": {"N–Si": "1.73 to 1.92"}, "to_the_nearest_other_copy_Å": "2.89 to 5.08", "mean_bader_charge_e": -0.76, "work_function_eV": 3.6, "largest_move_of_a_slab_atom_Å": 0.16, "the_last_copy_is_bonded": "N to 2 Si", "the_last_copy's_wavenumbers_cm-1": "272 353 473 750 890 1050 1485 2885 3354", "structure_Å": "N 3.73 1.00 1.76; H 4.47 1.18 2.44; H 3.05 0.33 2.12; N 10.64 4.15 1.73; H 11.23 4.61 2.42; H 10.09 3.39 2.13; N 5.34 7.28 1.74; H 5.00 8.19 2.06; H 6.07 6.96 2.37; N 3.31 5.34 1.00; H 3.99 5.92 1.57; H 2.63 4.86 1.59"}}, {"copies": 6, "per_nm²": 5.2, "each_further_copy_eV": {"rev-vdW-DF2": -0.86, "r²SCAN+rVV10": -0.99, "optB88-vdW": -0.86, "RPBE": -0.31, "range": "0.68 eV, 90% of their mean size (0.13 eV without RPBE)", "signs": "agree"}, "mean_of_all_copies_eV": {"rev-vdW-DF2": -0.96, "r²SCAN+rVV10": -1.11, "optB88-vdW": -0.98, "RPBE": -0.51}, "in_rev-vdW-DF2": {"copies_by_their_bonds": {"N to 1 Si": 3, "N to 2 Si": 3}, "bonds_to_the_slab_Å": {"N–Si": "1.79 to 1.92"}, "to_the_nearest_other_copy_Å": "2.90", "mean_bader_charge_e": -0.79, "work_function_eV": 3.04, "largest_move_of_a_slab_atom_Å": 0.19, "the_last_copy_is_bonded": "N to 1 Si", "the_last_copy's_wavenumbers_cm-1": "135 218 300 542 618 805 1495 3365 3461", "structure_Å": "N -1.63 4.16 1.76; H -2.01 5.06 2.09; H -0.89 3.86 2.40; N 5.29 7.32 1.76; H 4.92 8.22 2.09; H 6.03 7.02 2.40; N 3.29 5.37 1.01; H 3.96 5.93 1.59; H 2.56 4.92 1.58; N 8.57 2.20 1.01; H 9.24 2.77 1.59; H 7.84 1.76 1.58; N -1.99 8.53 1.01; H -1.32 9.09 1.59; H -2.72 8.08 1.58; N 3.65 1.00 1.76; H 4.39 0.70 2.40; H 3.28 1.89 2.09"}}, {"copies": 8, "per_nm²": 6.9, "each_further_copy_eV": {"rev-vdW-DF2": -0.15, "r²SCAN+rVV10": -0.22, "optB88-vdW": -0.23, "RPBE": 0.32, "range": "0.55 eV, 239% of their mean size (0.08 eV without RPBE)", "signs": "differ, but only by RPBE's"}, "mean_of_all_copies_eV": {"rev-vdW-DF2": -0.76, "r²SCAN+rVV10": -0.88, "optB88-vdW": -0.79, "RPBE": -0.3}, "in_rev-vdW-DF2": {"copies_by_their_bonds": {"N to 1 Si": 4, "N to 2 Si": 2, "N to 1 Ni and 1 Si": 2}, "bonds_to_the_slab_Å": {"N–Ni": "2.02 to 2.04", "N–Si": "1.77 to 1.96"}, "to_the_nearest_other_copy_Å": "2.81 to 3.33", "mean_bader_charge_e": -0.76, "work_function_eV": 2.81, "largest_move_of_a_slab_atom_Å": 0.28, "the_last_copy_is_bonded": "N to 2 Si", "the_last_copy's_wavenumbers_cm-1": "241 351 501 714 827 935 1473 3182 3368", "structure_Å": "N 5.43 7.27 1.84; H 5.43 8.20 2.25; H 6.12 6.71 2.35; N 3.71 1.09 1.76; H 3.43 0.18 2.16; H 4.39 1.56 2.38; N -1.22 7.51 1.84; H -0.64 6.85 2.36; H -2.16 7.53 2.24; N 8.62 2.15 1.01; H 9.29 2.72 1.59; H 7.91 1.68 1.58; N -1.58 4.10 1.75; H -0.82 3.77 2.35; H -1.90 5.01 2.09; N 0.74 1.02 1.11; H 1.61 1.47 1.43; H 0.22 0.66 1.91; N 2.31 7.61 1.17; H 1.82 7.32 2.02; H 3.13 8.17 1.43; N 3.36 5.00 1.15; H 3.97 5.55 1.79; H 2.72 4.38 1.66"}}, {"copies": 10, "per_nm²": 8.6, "each_further_copy_eV": {"rev-vdW-DF2": -0.09, "r²SCAN+rVV10": -0.11, "optB88-vdW": -0.21, "RPBE": 0.35, "range": "0.56 eV, 295% of their mean size (0.12 eV without RPBE)", "signs": "differ, but only by RPBE's"}, "mean_of_all_copies_eV": {"rev-vdW-DF2": -0.63, "r²SCAN+rVV10": -0.73, "optB88-vdW": -0.67, "RPBE": -0.17}, "in_rev-vdW-DF2": {"copies_by_their_bonds": {"N to 1 Si": 7, "N to 1 Ni and 1 Si": 3}, "bonds_to_the_slab_Å": {"N–Ni": "2.05 to 2.06", "N–Si": "1.76 to 1.84"}, "to_the_nearest_other_copy_Å": "2.80 to 3.23", "mean_bader_charge_e": -0.73, "work_function_eV": 3.08, "largest_move_of_a_slab_atom_Å": 0.69, "the_last_copy_is_bonded": "N to 1 Si", "the_last_copy's_wavenumbers_cm-1": "206 258 392 540 666 868 1461 3272 3459", "structure_Å": "N 3.73 1.21 1.71; H 3.93 2.18 2.01; H 4.08 0.55 2.40; N 8.52 6.87 1.77; H 9.00 6.08 2.20; H 7.57 6.96 2.17; N 2.33 7.27 1.14; H 1.79 6.86 1.91; H 3.15 7.77 1.49; N -1.53 4.36 1.75; H -1.13 5.23 2.12; H -1.31 3.57 2.37; N 0.72 0.89 1.13; H 0.25 0.38 1.89; H 1.61 1.29 1.50; N 7.62 3.98 1.11; H 8.49 4.37 1.52; H 7.03 3.59 1.85; N 9.32 0.96 1.79; H 10.17 1.11 2.33; H 8.56 1.49 2.21; N 5.51 7.42 1.73; H 5.42 8.38 2.08; H 4.91 6.74 2.20; N 4.13 4.21 1.73; H 4.94 4.53 2.26; H 3.27 4.58 2.16; N -0.94 7.40 1.78; H -0.18 7.94 2.19; H -1.84 7.64 2.23"}}, {"copies": 12, "per_nm²": 10.4, "each_further_copy_eV": {"rev-vdW-DF2": -0.16, "r²SCAN+rVV10": -0.23, "optB88-vdW": -0.24, "RPBE": 0.44, "range": "0.68 eV, 254% of their mean size (0.08 eV without RPBE)", "signs": "differ, but only by RPBE's"}, "mean_of_all_copies_eV": {"rev-vdW-DF2": -0.55, "r²SCAN+rVV10": -0.65, "optB88-vdW": -0.6, "RPBE": -0.07}, "in_rev-vdW-DF2": {"copies_by_their_bonds": {"N to 1 Si": 9, "N to 1 Ni and 1 Si": 3}, "bonds_to_the_slab_Å": {"N–Ni": "2.04 to 2.07", "N–Si": "1.77 to 1.81"}, "to_the_nearest_other_copy_Å": "2.78 to 3.09", "mean_bader_charge_e": -0.73, "work_function_eV": 3.23, "largest_move_of_a_slab_atom_Å": 0.68, "the_last_copy_is_bonded": "N to 1 Si", "the_last_copy's_wavenumbers_cm-1": "215 252 488 547 703 884 1477 3239 3421", "structure_Å": "N 5.39 7.46 1.69; H 5.75 8.36 2.06; H 5.57 6.70 2.34; N 4.38 4.27 1.74; H 5.32 4.15 2.13; H 3.96 5.10 2.16; N 1.62 3.33 1.68; H 2.56 3.51 2.06; H 0.92 3.84 2.22; N 3.92 0.99 1.73; H 3.04 0.59 2.04; H 3.99 1.95 2.11; N -1.52 4.34 1.69; H -1.11 5.21 2.06; H -1.42 3.57 2.35; N 9.65 1.00 1.74; H 8.80 1.30 2.22; H 10.49 1.40 2.16; N 8.61 6.85 1.77; H 9.03 6.02 2.18; H 7.71 7.03 2.22; N 0.62 0.80 1.11; H 0.08 0.29 1.81; H 1.21 1.56 1.54; N 7.72 3.93 1.07; H 7.24 3.42 1.82; H 8.61 4.31 1.43; N 6.89 0.51 1.78; H 7.42 -0.26 2.20; H 5.94 0.52 2.17; N 2.39 7.09 1.06; H 3.25 7.48 1.47; H 1.76 6.74 1.79; N -0.81 7.38 1.71; H -1.73 7.56 2.15; H -0.09 7.99 2.11"}}, {"copies": 14, "per_nm²": 12.1, "mean_of_all_copies_eV": {"rev-vdW-DF2": -0.39, "r²SCAN+rVV10": -0.48, "optB88-vdW": -0.44, "RPBE": 0.14}, "in_rev-vdW-DF2": {"copies_by_their_bonds": {"N to 1 Si": 9, "N to 1 Ni and 1 Si": 3, "N to 2 Si": 2}, "bonds_to_the_slab_Å": {"N–Ni": "1.94 to 2.03", "N–Si": "1.78 to 1.87"}, "to_the_nearest_other_copy_Å": "2.55 to 2.97", "mean_bader_charge_e": -0.75, "work_function_eV": 2.73, "largest_move_of_a_slab_atom_Å": 1.1, "the_last_copy_is_bonded": "N to 2 Si", "the_last_copy's_wavenumbers_cm-1": "349 487 621 803 1091 1204 1468 2723 3194", "structure_Å": "N 0.75 1.01 0.95; H 1.59 1.44 1.34; H 0.14 0.69 1.73; N 1.66 3.67 1.78; H 2.22 2.95 2.25; H 0.71 3.59 2.14; N 2.53 7.06 0.97; H 3.44 7.46 1.24; H 2.02 6.73 1.78; N -0.25 6.37 2.19; H 0.50 5.70 2.40; H -0.43 6.98 2.99; N 7.41 3.91 1.07; H 8.11 4.41 1.62; H 6.83 3.35 1.70; N 8.93 1.82 1.00; H 9.44 2.56 1.52; H 8.18 1.35 1.61; N 8.53 6.51 1.74; H 9.13 5.81 2.19; H 7.60 6.51 2.18; N -1.52 3.86 1.70; H -1.08 3.07 2.18; H -1.29 4.72 2.21; N 5.54 6.98 1.68; H 5.44 7.84 2.23; H 4.93 6.22 1.99; N 6.78 9.55 2.10; H 7.30 8.70 2.34; H 6.28 9.93 2.91; N 3.77 1.00 1.69; H 4.20 0.31 2.32; H 4.04 1.95 2.01; N 4.39 4.03 1.73; H 5.25 4.35 2.17; H 3.56 4.39 2.22; N 6.87 0.35 1.75; H 7.07 -0.49 2.29; H 6.04 0.79 2.17; N -1.69 8.20 1.12; H -2.45 7.75 1.70; H -1.18 8.93 1.65"}}, {"copies": 16, "per_nm²": 13.8, "mean_of_all_copies_eV": {"rev-vdW-DF2": -0.28, "r²SCAN+rVV10": -0.38, "optB88-vdW": -0.34, "RPBE": 0.26}, "in_rev-vdW-DF2": {"copies_by_their_bonds": {"N to 1 Si": 9, "N to 2 Si": 3, "N to 1 Ni and 1 Si": 3, "N to 1 Ni": 1}, "bonds_to_the_slab_Å": {"N–Ni": "1.99 to 2.15", "N–Si": "1.76 to 2.00"}, "to_the_nearest_other_copy_Å": "2.57 to 2.92", "mean_bader_charge_e": -0.74, "work_function_eV": 2.7, "largest_move_of_a_slab_atom_Å": 1.55, "the_last_copy_is_bonded": "N to 2 Si", "the_last_copy's_wavenumbers_cm-1": "372 431 605 672 1022 1249 1533 2463 3376", "structure_Å": "N -0.53 5.40 2.40; H -0.89 5.38 3.36; H 0.48 5.55 2.47; N 9.84 1.11 1.24; H 10.19 1.65 2.03; H 9.82 0.11 1.51; N -1.71 7.87 1.30; H -1.87 6.97 1.80; H -0.80 8.30 1.77; N 5.13 4.59 1.27; H 4.76 5.39 1.79; H 5.05 3.73 1.83; N 3.97 9.33 0.24; H 4.64 9.98 0.69; H 3.80 8.56 0.88; N 2.20 3.84 1.88; H 1.43 3.46 2.44; H 3.05 3.29 2.09; N 8.53 9.23 2.70; H 9.13 8.95 3.48; H 7.55 9.03 2.90; N 5.72 7.68 1.62; H 6.41 7.21 2.21; H 4.79 7.35 1.92; N 4.24 1.67 1.77; H 3.94 1.09 2.56; H 5.26 1.62 1.74; N 0.75 8.38 1.86; H 0.80 7.43 2.22; H 1.45 8.94 2.36; N 1.76 0.98 1.02; H 1.27 1.70 0.45; H 1.78 1.40 1.96; N 3.07 6.62 1.59; H 2.82 5.72 2.05; H 2.54 7.35 2.05; N 7.30 2.74 0.71; H 6.90 3.30 1.47; H 7.78 1.94 1.14; N -0.51 2.75 2.85; H -0.28 1.75 2.81; H -0.43 3.12 3.80; N 8.34 6.24 1.82; H 7.49 5.73 2.10; H 8.40 7.08 2.40; N 9.54 3.95 1.50; H 9.24 4.92 1.87; H 9.17 3.26 2.15"}}], "denser_layers": "With 18 copies DFT's relaxations left no such layer: two copies came within bonding distance (1 start). So the last row is where the search ended, and a real layer may saturate before or after it.", "lower_structures": ["In rev-vdW-DF2, with 16 in the cell, a start in which two copies came within bonding distance ended 0.30 eV a cell lower, so that layer is at best metastable."], "whether_the_methods_agree_on_further_copies": {"margin_eV": 0.05, "on_each_member's_sign": {"agree": 3, "disagree": 3}, "on_each_pair's_order": {"agree": 11, "disagree": 1, "too_close_to_tell": 3}}, "doubts": ["Some of these results are doubtful; see the notes after them."], "notes_on_the_results": {"doubts": ["With 14, 16 in the cell, atoms of the slab move by up to 1.6 Å, which the listed structures don't show. So those energies include a lifting of atoms or a rebuilding of the face, which wasn't searched for itself. They can lie several eV a cell above the lowest, so no further copy's energy is listed between such a row and the next."]}, "run_times": ["a search for a fragment's layers with the learned potential PET-MAD (144 atoms): 4,391 s on 16 vCPUs (AMD EPYC).", "anneals by molecular dynamics, and relaxations with a learned potential, and not DFT, 9 runs (93 to 144 atoms): 86 to 118 s each on one shared H100.", "relaxations with a learned potential, and not DFT, 9 runs (93 to 144 atoms): 1 to 3 s each on one shared H100.", "rev-vdW-DF2 relaxation of a slab in our DFT code, 36 runs (90 to 144 atoms): 40 to 561 s each on 16 vCPUs (AMD EPYC).", "rev-vdW-DF2 single point on a slab in our DFT code, with a search for lower electronic states, 10 runs (90 to 138 atoms): 27 to 454 s each on 16 vCPUs (AMD EPYC).", "r²SCAN+rVV10 single point on a slab in our DFT code, with a search for lower electronic states, 9 runs (90 to 138 atoms): 126 to 243 s each on 16 vCPUs (AMD EPYC).", "optB88-vdW single point on a slab in our DFT code, with a search for lower electronic states, 9 runs (90 to 138 atoms): 44 to 86 s each on 16 vCPUs (AMD EPYC).", "RPBE single point on a slab in our DFT code, with a search for lower electronic states, 9 runs (90 to 138 atoms): 29 to 67 s each on 16 vCPUs (AMD EPYC).", "rev-vdW-DF2 force constants of an adsorbate by finite differences in our DFT code, 8 runs (93 to 138 atoms): 339 to 479 s each on 16 vCPUs (AMD EPYC)."]}